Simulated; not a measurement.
{"formula": "ScGe2", "space_group": "Cmcm", "property": "thermal expansion", "method": {"name": "the quasi-harmonic approximation to first order (Grüneisen's relation), by finite displacements in r²SCAN", "program": "The DFT code for the forces and stresses, with our own scripts for the phonons and their sums", "known_error": "In our test of r²SCAN on 24 metals, mostly elements, the mean coefficient near 300 K was typically 10% from the measured one, and nine in ten were within 27%, while along an axis r²SCAN and PBEsol differed by up to 7 × 10⁻⁶/K in seven metals, and by 17 in a layered one."}, "notes": ["The phonons are frozen waves at one special wavevector, in a supercell of 24 atoms, with the crystal pulled and pushed by up to 0.8%.", "The modes and the stiffness are kept as at 0 K, so above 300 K a real crystal's coefficient usually rises further than these do.", "The full quasi-harmonic approximation, which lets the crystal soften as it swells, is no surer than the first order. Here the full approximation takes each frequency as a straight line in the strain. In our test on seven cubic crystals, a fifth to a third of its rise over the first-order value came from that simplification.", "In our test, a finer set of wavevectors typically moved the Grüneisen parameter of a group of modes by under 0.1, but by up to 0.4, and its mean frequency by up to 6%.", "The listed modes are at the volume of 0 K, and their Grüneisen parameters are for pressure from all sides. A single mode's is less sure than a group's, above all at a low frequency.", "In a metal the axes are much less sure than their mean.", "Left out are defects, melting and other changes of phase, and any anharmonicity beyond the modes' shift with strain.", "A mean coefficient is over the directions, and at one temperature unless a range is named. The bulk moduli are Reuss's bound. Those at 0 and 300 K are the static lattice's at those temperatures' volumes, so they have only the softening that comes from swelling. The modes are grouped by frequency, and their Grüneisen parameters are weighted by heat capacity. Those, the thermal pressures and any compliances are at the volume of 0 K with zero-point motion, and the mean coefficient is the thermal pressure over three times the modulus there.", "Wavevectors q are in the reciprocal axes of the conventional cell."], "caution": "Some of these results are doubtful; see the notes after them.", "values": {"mean_linear_expansion_at_300_K_1e-6_per_K": 14.1, "expansion_by_axis_at_300_K_1e-6_per_K": {"a": 17.0, "b": 12.7, "c": 12.7}, "thermal_pressure_by_axis_at_300_K_MPa_per_K": {"a": 4.2, "b": 2.9, "c": 4.0}, "compliances_at_0_K_per_TPa": {"S11": 8.06, "S22": 11.7, "S33": 6.29, "S12": -3.37, "S13": -1.76, "S23": -1.74}, "mean_linear_expansion_by_temperature_1e-6_per_K": {"100 K": 9.4, "200 K": 13.1, "300 K": 14.1, "400 K": 14.5, "500 K": 14.8, "700 K": 15.0, "1000 K": 15.2, "1300 K": null}, "mean_linear_expansion_from_300_to_1000_K_1e-6_per_K": 14.9, "fully_quasi_harmonic_expansion_at_300_K_1e-6_per_K": 15.2, "electrons_part_of_expansion_1e-6_per_K": 0.1, "mean_gruneisen_parameter_at_300_K": 1.61, "mean_frequency_by_third_of_the_modes_cm-1": {"lowest": 100, "middle": 157, "highest": 231}, "gruneisen_parameter_by_third_of_the_modes": {"lowest": 1.6, "middle": 1.4, "highest": 1.9}, "part_of_mean_expansion_by_third_of_the_modes_1e-6_per_K": {"lowest": 4.7, "middle": 4.1, "highest": 5.2}, "thermal_pressure_at_300_K_MPa_per_K": 3.5, "zero_point_swelling_percent_of_volume": 0.54, "volume_at_300_K_Å3_per_atom": 18.66, "density_at_300_K_g_per_cm3": 5.64, "static_bulk_modulus_GPa": 83, "bulk_modulus_at_0_K_GPa": 81, "bulk_modulus_at_300_K_GPa": 79, "heat_capacity_at_constant_pressure_at_300_K_J_per_K_mol_atoms": 24.3, "specific_heat_at_300_K_J_per_g_K": 0.384, "electrons_part_of_heat_capacity_J_per_K_mol_atoms": 0.3, "calculated_wavevectors": [{"at": "q = (1/4, 3/4, 1/4)", "modes_as_cm-1_and_gruneisen_parameter": [[69, 1.6], [82, 1.2], [98, 1.4], [103, 1.5], [113, 1.7], [135, 2.1], [136, 1.5], [144, 1.4], [145, 1.3], [148, 1.4], [175, 1.28], [196, 1.39], [203, 1.96], [215, 1.94], [226, 1.96], [229, 1.95], [255, 1.94], [257, 1.57]]}]}, "structure": {"cell": {"a": 3.862, "b": 15.099, "c": 3.786}, "sites": [["Sc", "4c", 0, 0.103, 0.25], ["Ge", "4c", 0, 0.4444, 0.25], ["Ge", "4c", 0, 0.7482, 0.25]], "relaxed_in": "r²SCAN", "starting_structure": "a calculated one from the Materials Project"}, "ground_state": {"method": "r²SCAN", "program": "dft", "energy_above_hull_meV_per_atom": 21, "magnetic_order": "none"}, "notes_on_the_results": {"notes": ["The wavevectors were chosen by the learned potentials PET-OMAD and PET-MAD, which give 14.4 and 13.7 × 10⁻⁶/K for the mean coefficient at 300 K, on structures that the potentials relaxed and DFT didn't. In our tests such a set typically missed a denser one's mean coefficient by 1%, and one time in ten by 4%, and an axis by three times as much.", "By 1300 K its length along an axis has changed by over 1.7%, beyond which this first-order theory isn't trusted. At face value, and if the crystal stays solid, its mean coefficient is 15.3 × 10⁻⁶/K at 1300 K, which isn't counted as a result.", "No mode at these wavevectors has a negative Grüneisen parameter.", "In DFT the crystal has no imaginary mode at the wavevectors that were calculated for these numbers, near the volume that zero-point motion gives it. The electrons are smeared by 0.25 eV, which can hide an instability that comes from states near the Fermi level. The crystal is stable throughout the zone in the learned potentials PET-OMAD, PET-MAD and PET-OMat, on structures that the potentials relaxed and DFT didn't.", "A separate calculation of its harmonic spectrum, by frozen waves, found no imaginary mode at its own wavevectors.", "The remaining notes are on the crystal's structure and ground state.", "An estimate puts this formula's other structure higher. It rests on a stored DFT result in the DFT code's r²SCAN."]}, "run_times": {"this_property": ["The learned potential PET-OMAD, relaxation, and quasi-harmonic phonons in supercells (6-atom unit cell): 93 s on 4 vCPUs (AMD EPYC).", "The learned potential PET-MAD, relaxation, and quasi-harmonic phonons in supercells (6-atom unit cell): 2.5 min on 4 vCPUs (AMD EPYC).", "The learned potential PET-OMat, relaxation, and quasi-harmonic phonons in supercells (6-atom unit cell): 92 s on 4 vCPUs (AMD EPYC).", "r²SCAN single point (6 atoms, 800 k-points): 21 s on 4 vCPUs (AMD EPYC).", "r²SCAN single point, 21 runs (6 atoms, 800 k-points): 17 to 24 s each on 4 vCPUs (AMD EPYC), summing to 7.3 min.", "r²SCAN single point, 54 runs (24 atoms, 72 k-points): 32 to 56 s each on 16 vCPUs, summing to 35 min.", "Together these used 10 vCPU-hours."]}}